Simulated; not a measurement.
{"formula": "La4MnSn8", "space_group": "Pmm2", "property": "orbital make-up of the electronic states", "method": {"name": "r²SCAN, with Löwdin's projections of the states", "program": "our DFT code", "known_error": "In our tests on 61 crystals, our DFT code and VASP agreed within 0.05 eV on a centre and 1 point on a share nine times in ten, but another choice of orbitals often changes a share by 10 to 60% of itself, and typically moves a centre by 0.1 eV, or by 0.3 for an early metal's d and 0.7 for a metal's p."}, "notes": ["Our DFT code projects the states on free atoms' orbitals, made orthogonal by Löwdin's method, and our own script averages over energy, so counts and shares are approximate.", "A shell's centre is the mean energy of the middle 80% of its filled states, over all its element's atoms, and its marks are the means around their 10% and 90% points. Its count includes its share of the bonds, so a formally empty shell has one too.", "Energies are from the Fermi level, and states are counted down to −12 eV, or −17 for La 5d, Sn 5s and Sn 5p. A shell may have gaps between its marks, so its centre is a mean and needn't be a level. Weight in a distant band can pull a mark far out, and the centre too.", "Densities of states are of both spins, and are converged to about 5%, except beside narrow peaks and in dips. Those at the Fermi level are averaged over about 0.1 eV, so beside a steep edge they take in its tail.", "The rest of the states lies in shells that aren't named, such as most elements' outer s, or in no orbital, as between the atoms. Most metals' empty p shells aren't projected on, so their neighbours' counts and shares take in part of that weight.", "The d shell of La is wide enough to take in part of the neighbours' states, so its weight in the filled states and at the Fermi level can be too high.", "The f shell of La is empty in the free atom, so its count is mixed in from other states, and its weight in the filled states and at the Fermi level depends much on the projection.", "These states are calculated without spin–orbit coupling, which would split Sn 5p.", "The remaining notes are on the crystal's structure and ground state.", "r²SCAN can give a metal moments that are too large, or that the real one lacks, and can choose the wrong order."], "structure": {"cell": {"a": 4.48, "b": 4.622, "c": 18.133}, "sites": [["La", "1a", 0, 0, 0], ["La", "1b", 0, 0.5, 0.4912], ["La", "1c", 0.5, 0, 0.2055], ["La", "1d", 0.5, 0.5, 0.7037], ["Mn", "1a", 0, 0, 0.7815], ["Sn", "1a", 0, 0, 0.3514], ["Sn", "1a", 0, 0, 0.6359], ["Sn", "1b", 0, 0.5, 0.1583], ["Sn", "1b", 0, 0.5, 0.8607], ["Sn", "1c", 0.5, 0, 0.5327], ["Sn", "1c", 0.5, 0, 0.864], ["Sn", "1d", 0.5, 0.5, 0.0534], ["Sn", "1d", 0.5, 0.5, 0.345]], "relaxed_in": "r²SCAN", "starting_structure": "a calculated one from the Alexandria database"}, "values": {"filled_shells": {"La 5d": {"electrons_per_atom": 2.2, "centre_eV": -1.94, "lower_mark_eV": -6.7, "upper_mark_eV": -0.4}, "La 4f": {"electrons_per_atom": 0.1, "centre_eV": -1.31, "lower_mark_eV": -4.6, "upper_mark_eV": -0.2}, "Mn 3d": {"electrons_per_atom": 5.6, "centre_eV": -3.26, "lower_mark_eV": -4.3, "upper_mark_eV": -1.2}, "Sn 5s": {"electrons_per_atom": 1.4, "centre_eV": -7.05, "lower_mark_eV": -9.0, "upper_mark_eV": -3.5}, "Sn 5p": {"electrons_per_atom": 2.7, "centre_eV": -2.12, "lower_mark_eV": -5.9, "upper_mark_eV": -0.6}}, "states_at_the_fermi_level_per_eV_per_atom": 0.4, "mean_states_per_eV_per_atom_in_ranges_from_the_fermi_level": {"−1.5 to 0 eV": 0.76, "−0.3 to 0 eV": 0.45, "0 to 0.3 eV": 0.38, "0 to 1.5 eV": 0.56}, "shares_at_the_fermi_level_percent": {"Sn 5p": 45, "La 5d": 34, "Mn 3d": 8, "La 4f": 6, "Sn 5s": 4, "the rest": 3}, "states_at_the_fermi_level_per_eV_per_atom_of_its_element": {"La 5d": 0.44, "La 4f": 0.072, "Mn 3d": 0.39, "Sn 5s": 0.028, "Sn 5p": 0.29}}, "ground_state": {"method": "r²SCAN", "program": "our DFT code", "energy_above_hull_meV_per_atom": 28, "magnetic_order": "antiferromagnetic"}, "notes_on_the_results": {"notes": ["Within 1.5 eV of the Fermi level the density of states, per eV and atom and averaged over about 0.1 eV, is highest (1.10) at −1.25 eV. It stays above half of that from −2.38 to −0.28 eV, which reaches beyond those 1.5 eV. Within 1.5 eV of the Fermi level it is lowest (0.36) at +0.15 eV."]}, "run_times": {"this_property": ["Our DFT code, r²SCAN single point with density of states (26 atoms, 128 k-points, 960-point k-mesh for the density of states, spin-polarised): 12 min on 16 vCPUs (AMD EPYC)."]}}